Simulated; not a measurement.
{"formula": "V9O21(PO4)", "space_group": "I-4", "property": "relaxed structure and formation energy", "method": {"name": "r²SCAN", "program": "dft", "known_error": "On oxides and halides in our tests, it missed measured formation enthalpies by 0.07 eV per atom and volumes by 1% on average. Its competing phases and elements may have used any of our builds. Put on one zero, their energies agreed within 0.13 meV per atom in nine of ten, but about one magnetic run in fifty ended in another state."}, "notes": ["A learned potential took the relaxation's first steps, and DFT finished it. No distortion of lower symmetry was looked for, except any that an order of spins or orbitals brings, so the crystal may be unstable against one.", "The hull is built from a list of measured and predicted phases of these elements, in the same method. Most of those were relaxed by a learned potential and then loosely by DFT, which in a few left the potential's cell as it was.", "In our tests the cohesive energies of 22 transition metals missed by 0.4 eV per atom on average, and a compound carries its elements' errors in proportion.", "A label such as V1 counts that element's sites, in the structure's order.", "The formation energy is relative to bcc V, black P (measured enthalpies usually start from red P or else from white P, which lies higher) and O₂ molecules.", "Our list of phases has no other structure of this formula, so none was compared.", "The relaxed crystal is itself among the listed phases, one from the Materials Project."], "values": {"formation_energy_eV_per_atom": -2.411, "energy_above_hull_meV_per_atom": 57, "cohesive_energy_eV_per_atom": 5.74, "band_gap_eV": 1.05, "gap_is_direct": false, "least_direct_gap_eV": 1.32, "density_g_per_cm3": 3.72, "volume_Å3_per_atom": 11.35, "magnetic_order": "none", "dimensions_of_bonding": 3, "is_polar": false, "nearest_neighbours_Å": {"P–O": 1.54, "V–O": 1.59}, "neighbours": {"V1": "6 O (2 at 1.78 and 4 at 1.89 Å) [VO₆ octahedron]", "V2": "6 O (4 at 1.64 to 1.87 and 2 at 2.20 to 2.26 Å) [VO₆ octahedron, uneven bonds, angles 75 to 103°]", "V3": "6 O (5 at 1.59 to 1.97 and 1 at 2.26 Å) [VO₆ octahedron, uneven bonds, angles 72 to 107°]", "P": "4 O at 1.54 Å", "O1 and O4": "2 V at 1.71 to 1.89 Å (173 to 180° apart)", "O2": "2 V at 1.59 and 2.26 Å (179° apart)", "O3": "1 P at 1.54 Å and 1 V at 1.88 Å (P–O–V 135°)", "O5 and O6": "3 V (2 at 1.76 to 1.95 and 1 at 2.20 to 2.26 Å, the nearest two 146 to 147° apart)", "O7": "2 V at 1.64 and 1.97 Å (169° apart)"}, "shortest_distances_of_other_pairs_Å": {"V–V": 3.19}, "lowest_mixture_of_other_formulas": [{"formula": "V2O5", "space_group": "P4/n", "share_of_atoms": 0.8, "formation_energy_eV_per_atom": -2.478, "structure_is_from": "our own calculations"}, {"formula": "VO(PO4)", "space_group": "P4/n", "share_of_atoms": 0.2, "formation_energy_eV_per_atom": -2.433, "structure_is_from": "the Materials Project"}], "energy_above_that_mixture_meV_per_atom": 57}, "structure": {"cell": {"a": 14.941, "c": 3.56}, "sites": [["V", "2a", 0, 0, 0], ["V", "8g", 0.1138, 0.2119, 0.9853], ["V", "8g", 0.1138, 0.6663, 0.9817], ["P", "2c", 0, 0.5, 0.25], ["O", "2b", 0, 0, 0.5], ["O", "8g", 0.0192, 0.7156, 0.9837], ["O", "8g", 0.0476, 0.427, 0.478], ["O", "8g", 0.0536, 0.1149, 0.993], ["O", "8g", 0.1071, 0.2473, 0.4876], ["O", "8g", 0.1474, 0.6567, 0.5102], ["O", "8g", 0.1766, 0.782, 0.0184]], "relaxed_in": "r²SCAN", "before_relaxation": {"source": "a calculated one from the Materials Project", "space_group": "I-4", "cell": {"a": 15.146, "c": 3.632}, "sites": [["V", "2a", 0, 0, 0], ["V", "8g", 0.113, 0.2137, 0.9983], ["V", "8g", 0.1151, 0.6668, 0.9863], ["P", "2c", 0, 0.5, 0.25], ["O", "2b", 0, 0, 0.5], ["O", "8g", 0.0197, 0.7186, 0.9927], ["O", "8g", 0.049, 0.4291, 0.4786], ["O", "8g", 0.0544, 0.1146, 0.9992], ["O", "8g", 0.1071, 0.2491, 0.4933], ["O", "8g", 0.1473, 0.656, 0.5066], ["O", "8g", 0.1784, 0.7813, 0.0096]]}}, "notes_on_the_results": {"notes": ["Through its 6 O, V1 shares corners with 6 V (V–O–V 173 to 180°). Through its 6 O, V2 shares edges with 2 V, and corners with 5 V (V–O–V 146 to 179°). Through its 6 O, V3 shares edges with 2 V, and corners with 4 V (V–O–V 147 to 179°) and 1 P. Through its 4 O, P shares corners with 4 V.", "The V₂O₅ in the mixture lies 12 meV per atom below a measured form, which is in space group Pmmn (COD 2020756).", "No lower state came from starting with parallel or opposed spins.", "The band gap is indirect, from the zone-boundary point k = (0.5, 0.5, 0.5) to the zone-boundary point k = (0.5, 0.5, 0). The least direct gap lies at the zone-boundary point k = (1, 0, 0). Here k is in the reciprocal axes of the conventional cell.", "At its size, the gap in r²SCAN is typically 20 to 40% too narrow, by our tests, and can be under half the real one."]}, "run_times": {"relaxation_and_ground_state": ["The learned potential PET-OMat, first guess at the structure, which DFT may not use (35 atoms): 9 s on 4 vCPUs (AMD EPYC).", "r²SCAN single point, 4 runs (35 atoms): from 17 s (24 k-points, light settings) to 58 s (96 k-points) on 4 vCPUs, summing to 2.3 min.", "r²SCAN relaxation (35 atoms, 81 k-points, 8 steps): 5 s on one H100 GPU.", "r²SCAN single point with band energies, 3 runs (35 atoms, 40 k-points): from 45 s (bands at 10 k-points) to 85 s (bands at 47 k-points) on 4 vCPUs, summing to 3.0 min.", "Together these used 22 vCPU-minutes and 5 s of an H100."]}}